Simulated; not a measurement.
{"title": "HF breaking the last Si–O back bond of (*O)SiF₃, with H₂O as the proton's relay, on amorphous SiO₂ with 4.1 OH per nm² (after 1 HF), at site 2", "sort": "cleavage of the last back bond", "process": "chemical etching, by neutral molecules or atoms in a vacuum, with no ions, light or solvent", "equation": "(*O)SiF₃ + HF(g) + H₂O(g) → *OH + H₂O(g) + SiF₄(g)", "notation": "A star marks an atom that is bound to the rest of the solid, a dot a dangling bond, and (g) one molecule or atom in the gas.", "surface": "amorphous SiO₂ with 4.1 OH per nm². On the reacting Si atom, F and F took the place of OH and OH. The surface had already been through (*O)₂SiF₂ + HF(g) → (*O)SiF₃ + *OH. Each earlier step gave the lowest such product that a search found, whatever its barrier. The values are those of this slab's site 2 alone, and a glass's other sites can differ widely, even with the same formula.", "molecules": ["HF, hydrogen fluoride", "H₂O, water"], "series": [{"series": "A molecule breaks one of a surface atom's bonds (the etchant: HF; the surface: amorphous SiO₂ with 4.1 OH per nm²; the site: 2; the bond: to *O (a back bond); the atom's end groups: F₃; the atom's bonds to the solid: 1; the earlier steps: 1 × HF)", "what_changes": "the proton's relay", "here": "H₂O"}, {"series": "A molecule breaks one of a surface atom's bonds (the etchant: HF; the proton's relay: H₂O; the atom's end groups: F₃; the atom's bonds to the solid: 1; the earlier steps: 1 × HF; the kind of bond: one to the solid)", "what_changes": "the surface and its site", "here": "amorphous SiO₂ with 4.1 OH per nm²; site 2; (*O)SiF₃; bond to *O (a back bond)"}, {"series": "A molecule breaks one of a surface atom's bonds (the etchant: HF; the proton's relay: H₂O; the surface: amorphous SiO₂ with 4.1 OH per nm²; the site: 2; the atom's end groups at first: F₂; the kind of bond: one to the solid; the earlier steps' gas: HF)", "what_changes": "the number of earlier steps on that atom", "here": "1, (*O)SiF₃, bond to *O (a back bond)"}], "method": {"slab": "The slab was cut from a glass that the learned potential PET-MAD-S 1.6 quenched from the melt, and that r²SCAN+rVV10 relaxed to zero stress. Its lower part is held, and the cut bonds there are capped with H or OH. That potential chose which silanols to condense, and annealed the top, and r²SCAN+rVV10 then chose among several forms. For this record DFT relaxed all but the 34 held atoms of the slab's 101 (Si₂₉H₁₁O₅₈F₃), in a periodic cell of 12.05 by 12.04 Å at 91° (1.45 nm²) that is 27.5 Å high.", "dft": "Plane-wave PAW DFT, with a cutoff of 570 eV (around which the plane waves fade out), the Γ point alone, Gaussian smearing of 0.01 eV and a dipole correction. Each gas is one molecule in a box, at the same cutoff. Structures were converged on r²SCAN+rVV10's own forces, to 0.03 eV/Å unless a doubt says otherwise, by our optimiser, in which a learned potential only chooses the next point. Each energy is then a single point with a search for lower electronic states, magnetic ones included. The values in HSE06-D3(BJ), rev-vdW-DF2, RPBE and ωB97M-V are such single points on r²SCAN+rVV10's structures, and not those methods' own minima or saddles. RPBE has no dispersion term, so can put a state that dispersion binds, as it does a large adsorbed molecule, far too high.", "search": "Paths were searched with the potential PET-MAD (PET-MAD-S 1.6, learned from r²SCAN without spin), with D3(BJ) added. From 1 choice of reacting atoms it relaxed 179 poses with the bonds half made, tried to climb from 27 of them to saddles, and drove the bonds from 16 other starts, and found 22 paths, repeats included. 9 of the lowest paths were then tried in DFT. The record gives one that runs downhill from the gas if there is one, and otherwise the lowest, preferring those without side reactions. Each saddle has a negative curvature in DFT, and was followed down on both sides. A lower path, or another reaction altogether, may exist. Any barrier between the gas and the path's start wasn't searched for in DFT. Beside those counts, a second search from 40 new starts, with another learned potential, offered DFT two further paths. The path that is given came from it. The lowest product was also sought by a second search, from new starts. Adsorbed forms were then sought again, by 236 relaxations on PET-MAD, this time also keeping those in which a proton passes to a base. DFT relaxed none of the new forms.", "clusters": "A value “on a cluster” is the slab's in ωB97M-V, plus the named method's less ωB97M-V's on H6F4O2Si2, which is cut from each structure around the reacting atoms, with H on its 3 cut bonds. A gas is its own cluster. Those runs are the DFT code's, all-electron and scalar-relativistic, with the functionals in x2c-TZVPPall with added diffuse functions, and with no counterpoise correction. CCSD(T) is on restricted Hartree–Fock orbitals, with a frozen core and frozen natural orbitals, in x2c-TZVPPall, and MP2 adds the step to x2c-QZVPPall with diffuse functions, without extrapolating. Whatever the cluster leaves out, such as most of a molecule's binding by dispersion, stays the hybrid's. As a test of the cut, the change from r²SCAN+rVV10 to ωB97M-V in the barrier differs by 0.02 eV between cluster and slab, or 6% of that value.", "zero_point_terms": "They are harmonic, from the vibrations of 11 atoms at and around the reacting bonds, with all the others held.", "warnings": "The optimiser's points go through the program's interface for dynamics, which can warn of a trajectory's energy whenever the search jumps to an unrelated structure. A real change of electronic state at a given structure shows against its single point, and is then listed as a doubt."}, "known_errors": ["Where 17 saddles from the same search were set against experiments, mostly for small molecules on silicon and metals, r²SCAN+rVV10's energy from the gas was off by 0.38 eV on average (70% of their mean size), and too low in 16. Against seven measured activation energies of eliminations from silanes, halodisilanes and germanes in the gas, r²SCAN+rVV10 with zero-point terms was off by 0.18 eV on average (8%), and missed our mark on the changes between like reactions (0.28 eV off, or about 100% of their mean size). On those molecules ωB97M-V (7%) and CCSD(T) (5%) met our marks. The highest step of one atom's removal didn't predict the measured activation energies of eight whole etches of Si and SiO₂, and missed our mark. Three of those, all by halogens or their atoms, had a stage for which no path to a stable product was found, and the other five were off by 0.8 eV on average (about 80%).", "In a random 44 steps with a whole barrier, a harder search from another seed moved that by a mean 0.04 eV (3%), and lowered no highest saddle by over 0.05 eV, but in two it found only a barrier 0.3 or 0.5 eV (5 or 48%) higher. Of eight with a partial or stray path, it lowered one by 1.05 eV (75% of those barriers' mean). Of 11 with no barrier, it gave a saddle in one. ", "Energies are electronic ones, extrapolated to no smearing, with no zero-point, thermal or entropy terms and no spin–orbit coupling. They hold for this slab and coverage, and the slab's size wasn't varied for this case.", "A lower adsorbed form may still lie nearby. ", "A surface that earlier steps prepared may not be in its lowest form. "], "doubts": ["This is one patch of 1.5 nm² of one glass, whose sites differ from each other and from other patches'. It has strained small rings, and hollows about 5 Å deep.", "Some of these results are doubtful; see the notes after them."], "reacting_bonds": {"mechanism_searched": "The reacting Si atom gains F, and the O atom from which it parts gains H. The proton goes by way of H₂O, which takes it and gives up one of its own.", "site_and_mechanism": "by a relay", "bonds_to_form": ["Si72–F102", "O104–H103", "O70–H105"], "bonds_to_break": ["F102–H103", "O104–H105", "Si72–O70"]}, "outcome": "Three saddles were found on the path. The step's largest rise is from the adsorbed complex to the products apart.", "values": [{"quantity": "barrier", "definition": "The energy of saddle 2 less that of the adsorbed complex. It's the path's largest rise from a minimum to a later saddle. The path itself starts 0.17 eV above the latter, and no barrier between those two was calculated.", "eV": {"r²SCAN+rVV10": 0.34, "CCSD(T) on a cluster": 0.53, "HSE06-D3(BJ)": 0.52, "rev-vdW-DF2": 0.41, "RPBE": 0.88, "ωB97M-V": 0.39}, "agreement": "The slab's 4 methods with dispersion span 0.18 eV, or 53% of r²SCAN+rVV10's value.", "zero_point_term_to_add_eV": {"r²SCAN+rVV10": 0.0}}, {"quantity": "saddle's energy from the gas", "definition": "The energy of saddle 2 less that of the reactants apart. It's negative where the saddle lies below the gas's level.", "eV": {"r²SCAN+rVV10": -1.05, "CCSD(T) on a cluster": -0.62, "HSE06-D3(BJ)": -0.79, "rev-vdW-DF2": -0.87, "RPBE": 0.11, "ωB97M-V": -0.82}, "agreement": "The slab's 4 methods with dispersion agree on the sign, and span 0.26 eV, or 25% of r²SCAN+rVV10's value. RPBE, without dispersion, has the opposite sign to r²SCAN+rVV10.", "zero_point_term_to_add_eV": {"r²SCAN+rVV10": 0.2}}, {"quantity": "reverse barrier", "definition": "The energy of saddle 2 less that of intermediate 3. It's the largest such rise on the way back from the path's end. Each method takes its own largest such value, among the sound states that it calculated, so in CCSD(T) on a cluster and RPBE it's from the path's end to saddle 2.", "eV": {"r²SCAN+rVV10": 0.2, "CCSD(T) on a cluster": 0.32, "HSE06-D3(BJ)": 0.22, "rev-vdW-DF2": 0.18, "RPBE": 0.56, "ωB97M-V": 0.21}, "agreement": "The slab's 4 methods with dispersion span 0.04 eV, or 20% of r²SCAN+rVV10's value.", "zero_point_term_to_add_eV": {"r²SCAN+rVV10": 0.0}}, {"quantity": "largest rise", "definition": "Each method's own largest rise from one state to a later one, between the reactants and the products, among the states that it calculated. In r²SCAN+rVV10 it's from the adsorbed complex to the products apart.", "eV": {"r²SCAN+rVV10": 1.27, "CCSD(T) on a cluster": 1.07, "HSE06-D3(BJ)": 1.23, "rev-vdW-DF2": 1.09, "RPBE": 0.88, "ωB97M-V": 1.13}, "agreement": "The slab's 4 methods with dispersion span 0.18 eV, or 14% of r²SCAN+rVV10's value.", "zero_point_term_to_add_eV": {"r²SCAN+rVV10": -0.12}}, {"quantity": "adsorption energy", "definition": "The energy of the adsorbed complex less that of the reactants apart. It's negative where the gas binds, before it reacts. Only places near the reacting sites were searched.", "eV": {"r²SCAN+rVV10": -1.4, "CCSD(T) on a cluster": -1.15, "HSE06-D3(BJ)": -1.31, "rev-vdW-DF2": -1.28, "RPBE": -0.77, "ωB97M-V": -1.21}, "agreement": "The slab's 4 methods with dispersion agree on the sign, and span 0.19 eV, or 14% of r²SCAN+rVV10's value. RPBE, without dispersion, has the same sign as r²SCAN+rVV10.", "zero_point_term_to_add_eV": {"r²SCAN+rVV10": 0.2}}, {"quantity": "reaction energy", "definition": "The energy of the products apart less that of the reactants apart. It's negative where the step releases energy. The surface after was relaxed from this path's end, and may not be in its lowest form.", "eV": {"r²SCAN+rVV10": -0.12, "CCSD(T) on a cluster": -0.08, "HSE06-D3(BJ)": -0.08, "rev-vdW-DF2": -0.19, "RPBE": -0.49, "ωB97M-V": -0.08}, "agreement": "The slab's 4 methods with dispersion agree on the sign, and span 0.11 eV, or 92% of r²SCAN+rVV10's value. RPBE, without dispersion, has the same sign as r²SCAN+rVV10.", "zero_point_term_to_add_eV": {"r²SCAN+rVV10": 0.08}}, {"quantity": "reaction energy before anything leaves", "definition": "The energy of the path's end less that of the reactants apart.", "eV": {"r²SCAN+rVV10": -1.11, "CCSD(T) on a cluster": -0.94, "HSE06-D3(BJ)": -0.93, "rev-vdW-DF2": -0.96, "RPBE": -0.44, "ωB97M-V": -0.97}, "agreement": "The slab's 4 methods with dispersion agree on the sign, and span 0.18 eV, or 16% of r²SCAN+rVV10's value. RPBE, without dispersion, has the same sign as r²SCAN+rVV10.", "zero_point_term_to_add_eV": {"r²SCAN+rVV10": 0.21}}, {"quantity": "desorption energy of what leaves", "definition": "The energy of the products apart less that of the path's end. It includes the surface's relaxation afterwards, and no barrier to it was searched for.", "eV": {"r²SCAN+rVV10": 0.98, "CCSD(T) on a cluster": 0.86, "HSE06-D3(BJ)": 0.85, "rev-vdW-DF2": 0.77, "RPBE": -0.05, "ωB97M-V": 0.89}, "agreement": "The slab's 4 methods with dispersion agree on the sign, and span 0.21 eV, or 21% of r²SCAN+rVV10's value. RPBE, without dispersion, has the opposite sign to r²SCAN+rVV10.", "zero_point_term_to_add_eV": {"r²SCAN+rVV10": -0.13}}], "notes": ["Where two minima follow each other on the path, the saddle between them wasn't located. They can differ in conformation or in bonding.", "A separate search over sites and conformers found no product of this equation alone that lies more than 0.05 eV below this path's.", "No rate is given, since the barrier or the vibrations that were calculated don't support one."], "states": {"about": "All of these are r²SCAN+rVV10's, unless a key names another method. An atom's number is its place in the cell, and a bonded neighbour is any atom within about 1.3 times the sum of the covalent radii, which at a saddle can be a mere contact. Energies count from the surface before the step, with any arriving gas far away. An imaginary wavenumber is from DFT's curvature along a direction that the optimiser's model gave, so its size is a lower limit. Stiff vibrations are the harmonic ones above 1300 cm⁻¹, of the atoms around the reacting bonds alone. A slab's gap and edges are those of the whole thin slab at its k-points, surface states and underside included, so they aren't the material's own. Where a molecule has no bound empty level, its LUMO is a state of its box. The dipole is the whole cell's, and is positive where its positive end is on top.", "in_order": [{"state": "the surface before the step", "is": "a minimum", "lengths_Å": {"Si72–O70": 1.59}, "bonded_neighbours_Å": {"O70": "Si72 1.59, Si79 1.61", "Si72": "F98 1.56, F100 1.57, F99 1.57, O70 1.59"}, "bader_charges_e": {"O70": -1.67, "Si72": 3.39}, "gap_eV": {"r²SCAN+rVV10": 6.35, "HSE06-D3(BJ)": 7.45}, "band_edges_from_the_vacuum_eV": {"r²SCAN+rVV10": {"highest_filled": -8.33, "lowest_empty": -1.98}, "HSE06-D3(BJ)": {"highest_filled": -9.24, "lowest_empty": -1.79}}, "dipole_e_Å": -0.51, "angles_deg": {"Si72–O70–Si79": 148}}, {"state": "the first arriving gas", "is": "a molecule of HF", "lengths_Å": {"F102–H103": 0.92}, "stiff_vibrations_per_cm": [4095], "bonded_neighbours_Å": {"F102": "H103 0.92", "H103": "F102 0.92"}, "bader_charges_e": {"F102": -0.72, "H103": 0.72}, "homo_lumo_gap_eV": {"r²SCAN+rVV10": 9.73, "HSE06-D3(BJ)": 10.74}}, {"state": "the second arriving gas", "is": "a molecule of H₂O", "lengths_Å": {"O104–H105": 0.96}, "stiff_vibrations_per_cm": [1643, 3811, 3912], "bonded_neighbours_Å": {"O104": "H105 0.96, H106 0.96", "H105": "O104 0.96"}, "bader_charges_e": {"O104": -1.14, "H105": 0.57}, "homo_lumo_gap_eV": {"r²SCAN+rVV10": 7.22, "HSE06-D3(BJ)": 7.97}}, {"state": "the adsorbed complex", "is": "a minimum off the path, the lowest that was found with the gas whole, which may lie at another site", "energy_eV": -1.4, "lengths_Å": {"O104–H103": 1.39, "F102–H103": 1.02, "O104–H105": 0.98, "F102–H97": 1.66, "H105–O94": 1.84}, "stiff_vibrations_per_cm": [1331, 1690, 2370, 3553, 3613], "bonded_neighbours_Å": {"O94": "H95 0.96, Si74 1.62", "H97": "O96 0.98", "F102": "H103 1.02", "H103": "F102 1.02", "O104": "H106 0.97, H105 0.98", "H105": "O104 0.98"}, "bader_charges_e": {"O94": -1.47, "H97": 0.66, "F102": -0.79, "H103": 0.72, "O104": -1.21, "H105": 0.63, "sum over the atoms from the gas": -0.01}, "gap_eV": {"r²SCAN+rVV10": 6.27, "HSE06-D3(BJ)": 7.42}, "dipole_e_Å": -0.75}, {"state": "the path's start", "is": "a minimum", "energy_eV": -1.23, "lengths_Å": {"Si72–F102": 2.91, "O104–H103": 1.4, "O70–H105": 3.19, "F102–H103": 1.01, "O104–H105": 0.97, "Si72–O70": 1.6}}, {"state": "saddle 1", "is": "a saddle", "energy_eV": -1.09, "lengths_Å": {"Si72–F102": 2.05, "O104–H103": 1.17, "O70–H105": 2.93, "F102–H103": 1.18, "O104–H105": 0.99, "Si72–O70": 1.63}, "angles_deg": {"H103–F102–Si72": 130, "O70–Si72–F102": 83, "F102–H103–O104": 176, "H105–O104–H103": 106, "O104–H105–O70": 105, "Si72–O70–H105": 115}, "imaginary_wavenumber_per_cm": 146, "stiff_vibrations_per_cm": [1309, 1657, 1710, 3273, 3427], "bonded_neighbours_Å": {"O70": "Si79 1.58, Si72 1.63", "Si72": "F98 1.57, F100 1.58, F99 1.63, F102 2.05, O70 1.63", "F102": "H103 1.18, Si72 2.05", "H103": "O104 1.17, F102 1.18", "O104": "H106 0.98, H105 0.99, H103 1.17", "H105": "O104 0.99"}, "bader_charges_e": {"O70": -1.67, "Si72": 3.4, "F102": -0.8, "H103": 0.7, "O104": -1.24, "H105": 0.66}, "gap_eV": {"r²SCAN+rVV10": 6.24, "HSE06-D3(BJ)": 7.35}, "dipole_e_Å": -0.54}, {"state": "intermediate 1", "is": "a minimum", "energy_eV": -1.18, "lengths_Å": {"Si72–F102": 1.77, "O104–H103": 1.04, "O70–H105": 3.0, "F102–H103": 1.41, "O104–H105": 1.01, "Si72–O70": 1.66}}, {"state": "intermediate 2", "is": "a minimum", "energy_eV": -1.09, "lengths_Å": {"Si72–F102": 1.66, "O104–H103": 1.02, "O70–H105": 2.59, "F102–H103": 2.99, "O104–H105": 1.01, "Si72–O70": 1.72}}, {"state": "saddle 2", "is": "a saddle", "energy_eV": -1.05, "lengths_Å": {"Si72–F102": 1.66, "O104–H103": 1.04, "O70–H105": 2.16, "F102–H103": 2.85, "O104–H105": 0.99, "Si72–O70": 1.73}, "angles_deg": {"H103–F102–Si72": 118, "O70–Si72–F102": 87, "F102–H103–O104": 116, "H105–O104–H103": 111, "O104–H105–O70": 140, "Si72–O70–H105": 131}, "imaginary_wavenumber_per_cm": 107, "stiff_vibrations_per_cm": [1598, 1735, 2409, 2992, 3429], "bonded_neighbours_Å": {"O70": "Si79 1.59, Si72 1.73", "Si72": "F98 1.59, F99 1.65, F100 1.65, F102 1.66, O70 1.73", "F102": "Si72 1.66", "H103": "O104 1.04", "O104": "H105 0.99, H106 1.01, H103 1.04", "H105": "O104 0.99"}, "bader_charges_e": {"O70": -1.65, "Si72": 3.4, "F102": -0.86, "H103": 0.68, "O104": -1.24, "H105": 0.69}, "gap_eV": {"r²SCAN+rVV10": 6.23, "HSE06-D3(BJ)": 7.36}, "dipole_e_Å": -0.4}, {"state": "intermediate 3", "is": "a minimum", "energy_eV": -1.26, "lengths_Å": {"Si72–F102": 1.62, "O104–H103": 0.98, "O70–H105": 1.09, "F102–H103": 2.74, "O104–H105": 1.37, "Si72–O70": 1.88}, "stiff_vibrations_per_cm": [1552, 1650, 1833, 3445, 3709], "bonded_neighbours_Å": {"O70": "H105 1.09, Si79 1.64, Si72 1.88", "Si72": "F98 1.58, F99 1.61, F102 1.62, F100 1.63, O70 1.88", "F102": "Si72 1.62", "H103": "O104 0.98", "O104": "H106 0.97, H103 0.98", "H105": "O70 1.09"}, "bader_charges_e": {"O70": -1.56, "Si72": 3.4, "F102": -0.86, "H103": 0.64, "O104": -1.22, "H105": 0.67}, "gap_eV": {"r²SCAN+rVV10": 6.31, "HSE06-D3(BJ)": 7.43}, "dipole_e_Å": -0.48}, {"state": "saddle 3", "is": "a saddle", "energy_eV": -1.09, "lengths_Å": {"Si72–F102": 1.58, "O104–H103": 0.97, "O70–H105": 1.01, "F102–H103": 2.9, "O104–H105": 1.58, "Si72–O70": 2.39}, "angles_deg": {"H103–F102–Si72": 129, "O70–Si72–F102": 75, "F102–H103–O104": 98, "H105–O104–H103": 110, "O104–H105–O70": 176, "Si72–O70–H105": 108}, "imaginary_wavenumber_per_cm": 56, "stiff_vibrations_per_cm": [1352, 1671, 2878, 3601, 3727], "bonded_neighbours_Å": {"O70": "H105 1.01, Si79 1.62", "Si72": "F98 1.56, F99 1.58, F102 1.58, F100 1.58", "F102": "Si72 1.58", "H103": "O104 0.97", "O104": "H106 0.97, H103 0.97", "H105": "O70 1.01"}, "bader_charges_e": {"O70": -1.51, "Si72": 3.4, "F102": -0.86, "H103": 0.63, "O104": -1.22, "H105": 0.67}, "gap_eV": {"r²SCAN+rVV10": 6.4, "HSE06-D3(BJ)": 7.55}, "dipole_e_Å": -0.46}, {"state": "the path's end", "is": "a minimum", "energy_eV": -1.11, "lengths_Å": {"Si72–F102": 1.57, "O104–H103": 0.97, "O70–H105": 1.0, "F102–H103": 3.09, "O104–H105": 1.64, "Si72–O70": 2.83}, "stiff_vibrations_per_cm": [1673, 3089, 3622, 3741], "bonded_neighbours_Å": {"O70": "H105 1.00, Si79 1.60", "Si72": "F98 1.56, F100 1.56, F99 1.57, F102 1.57", "F102": "Si72 1.57", "H103": "O104 0.97", "O104": "H106 0.97, H103 0.97", "H105": "O70 1.00"}, "bader_charges_e": {"O70": -1.5, "Si72": 3.4, "F102": -0.86, "H103": 0.62, "O104": -1.22, "H105": 0.66}, "gap_eV": {"r²SCAN+rVV10": 6.27, "HSE06-D3(BJ)": 7.45}, "dipole_e_Å": -0.44}, {"state": "the surface after the step", "is": "a minimum", "lengths_Å": {"O70–H105": 0.97}, "stiff_vibrations_per_cm": [3614], "bonded_neighbours_Å": {"O70": "H105 0.97, Si79 1.61", "H105": "O70 0.97"}, "bader_charges_e": {"O70": -1.48, "H105": 0.64}, "gap_eV": {"r²SCAN+rVV10": 6.3, "HSE06-D3(BJ)": 7.43}, "band_edges_from_the_vacuum_eV": {"r²SCAN+rVV10": {"highest_filled": -8.08, "lowest_empty": -1.79}, "HSE06-D3(BJ)": {"highest_filled": -9.02, "lowest_empty": -1.6}}, "dipole_e_Å": -0.4}, {"state": "the first leaving gas", "is": "a molecule of H₂O", "lengths_Å": {"O104–H103": 0.96}, "stiff_vibrations_per_cm": [1642, 3810, 3912], "bonded_neighbours_Å": {"H103": "O104 0.96", "O104": "H103 0.96, H106 0.96"}, "bader_charges_e": {"H103": 0.57, "O104": -1.14}, "homo_lumo_gap_eV": {"r²SCAN+rVV10": 7.22, "HSE06-D3(BJ)": 7.97}}, {"state": "the second leaving gas", "is": "a molecule of SiF₄", "lengths_Å": {"Si72–F102": 1.56}, "bonded_neighbours_Å": {"Si72": "F100 1.56, F102 1.56, F99 1.56, F98 1.56", "F102": "Si72 1.56"}, "bader_charges_e": {"Si72": 3.4, "F102": -0.85}, "homo_lumo_gap_eV": {"r²SCAN+rVV10": 10.51, "HSE06-D3(BJ)": 11.53}}]}, "structures": {"about": "Positions in Å of the reacting groups and the atoms that hold them, with the vacuum along +z. The minima and saddles are r²SCAN+rVV10's. The slab is periodic in its plane, so two bonded atoms may be printed a cell apart.", "the path's start": "O70 9.97 6.16 15.32; Si72 8.64 6.89 15.82; Si79 11.52 6.30 14.98; F98 8.83 7.50 17.24; F99 8.38 8.12 14.85; F100 7.35 6.01 15.79; F102 8.88 4.45 17.37; H103 9.74 3.91 17.40; O104 10.97 3.24 17.35; H105 11.54 3.82 16.81; H106 10.96 2.38 16.91", "saddle 1": "O70 9.93 6.16 15.27; Si72 8.55 6.63 15.99; Si79 11.47 6.32 14.94; F98 8.74 7.26 17.43; F99 8.32 8.01 15.15; F100 7.15 5.98 15.70; F102 8.77 4.85 16.98; H103 9.70 4.12 17.03; O104 10.67 3.48 17.10; H105 11.36 3.99 16.61; H106 10.64 2.57 16.73", "saddle 2": "O70 9.94 5.98 15.36; Si72 8.59 7.05 15.59; Si79 11.46 6.25 14.97; F98 8.94 7.61 17.04; F99 9.31 8.10 14.54; F100 7.17 7.84 15.31; F102 7.69 5.68 15.91; H103 9.06 3.23 16.42; O104 10.06 3.32 16.70; H105 10.48 4.13 16.33; H106 10.57 2.50 16.41", "saddle 3": "O70 10.14 6.00 15.59; Si72 8.19 7.29 16.09; Si79 11.65 6.23 15.06; F98 9.03 7.57 17.38; F99 8.74 8.02 14.80; F100 6.83 8.05 16.33; F102 7.67 5.80 15.99; H103 9.04 3.34 16.70; O104 9.95 3.70 16.77; H105 10.04 5.10 16.02; H106 10.53 2.97 16.53", "the path's end": "O70 10.16 6.01 15.61; Si72 7.73 7.41 16.02; Si79 11.66 6.22 15.08; F98 8.51 7.75 17.33; F99 8.45 8.04 14.78; F100 6.30 8.04 16.11; F102 7.48 5.87 15.93; H103 9.05 3.33 16.76; O104 9.95 3.68 16.83; H105 10.04 5.13 16.06; H106 10.53 2.95 16.58"}, "notes_on_the_results": {"doubts": ["One of the potential's lowest adsorbed complexes reacted as DFT relaxed it, by this step or another, so there may be a way with no barrier."]}, "run_times": ["r²SCAN+rVV10 relaxation, with the learned potential PET-MAD choosing the steps, 18 runs (98 to 106 atoms): 41 to 216 s each on 16 vCPUs (AMD EPYC, Intel Xeon, Intel Xeon 6975P-C).", "r²SCAN+rVV10 single point, with a search for lower electronic states, 26 runs (98 to 106 atoms): 41 to 137 s each on 16 vCPUs (AMD EPYC, Intel Xeon, Intel Xeon 6975P-C, Intel Xeon Platinum 8259CL).", "search for the lowest product with the learned potential PET-MAD and D3(BJ), 3 runs (101 to 106 atoms): 394 to 702 s each on 16 vCPUs (AMD EPYC, Intel Xeon).", "r²SCAN+rVV10 relaxation of a molecule in the DFT code, with the learned potential PET-MAD choosing the steps, 5 runs (2 to 5 atoms): 11 to 29 s each on 8 vCPUs (AMD EPYC, Intel Xeon).", "r²SCAN+rVV10 single point of a molecule in the DFT code, with a search for lower electronic states, 5 runs (2 to 5 atoms): 12 to 29 s each on 8 vCPUs (AMD EPYC, Intel Xeon).", "relaxations with the learned potential PET-MAD and D3(BJ) (101 atoms): 489 s on 8 vCPUs (AMD EPYC).", "search for the step's paths with the learned potential PET-MAD and D3(BJ) (106 atoms): 10,994 s on 16 vCPUs (AMD EPYC).", "starts for a second search with the learned potential PET-MAD and D3(BJ) (106 atoms): 553 s on 8 vCPUs (AMD EPYC).", "searches for saddles and their ends with a learned potential, and not DFT (106 atoms): 205 s on one shared H100.", "single points on a second search's paths with the learned potential PET-MAD and D3(BJ) (106 atoms): 306 s on 4 vCPUs (Intel Xeon).", "r²SCAN+rVV10 search for saddles and their ends in the DFT code, with the learned potential PET-MAD choosing the steps (106 atoms): 2,134 s on 16 vCPUs (AMD EPYC).", "first guesses at the step's saddles with the learned potential PET-MAD and D3(BJ) (103 atoms): 615 s on 16 vCPUs (AMD EPYC).", "relaxations with a learned potential, and not DFT (98 atoms): 56 s on one shared H100.", "checks of the proposed structures with the learned potential PET-MAD and D3(BJ) (103 atoms): 47 s on 8 vCPUs (Intel Xeon).", "rev-vdW-DF2 single point of a molecule in the DFT code, with a search for lower electronic states, 4 runs (2 to 5 atoms): 9 to 17 s each on 8 vCPUs (AMD EPYC, Intel Xeon).", "RPBE single point of a molecule in the DFT code, with a search for lower electronic states, 4 runs (2 to 5 atoms): 6 to 12 s each on 8 vCPUs (AMD EPYC).", "HSE06-D3(BJ) single point of a molecule in the DFT code, with a search for lower electronic states, 4 runs (2 to 5 atoms): 12 to 16 s each on 8 vCPUs (AMD EPYC, Intel Xeon).", "ωB97M-V single point of a molecule in the DFT code, with a search for lower electronic states, 4 runs (2 to 5 atoms): 30 to 59 s each on 8 vCPUs (AMD EPYC).", "rev-vdW-DF2 single point, with a search for lower electronic states, 2 runs (101 to 106 atoms): 38 to 55 s each on 16 vCPUs (AMD EPYC).", "RPBE single point, with a search for lower electronic states, 2 runs (101 to 106 atoms): 21 to 22 s each on 16 vCPUs (AMD EPYC).", "HSE06-D3(BJ) single point, with a search for lower electronic states, 2 runs (101 to 106 atoms): 12 s each on one H200.", "ωB97M-V single point, with a search for lower electronic states, 2 runs (101 to 106 atoms): 22 to 23 s each on one H200.", "rev-vdW-DF2 single points on 6 structures in the DFT code, with a search for lower electronic states (106 atoms): 192 s on 16 vCPUs (AMD EPYC).", "RPBE single points on 6 structures in the DFT code, with a search for lower electronic states (106 atoms): 132 s on 16 vCPUs (AMD EPYC).", "HSE06-D3(BJ) single points on 6 structures in the DFT code, with a search for lower electronic states (106 atoms): 70 s on one H200.", "ωB97M-V single points on 6 structures in the DFT code, with a search for lower electronic states (106 atoms): 131 s on one H200.", "r²SCAN+rVV10 force constants by finite differences in the DFT code, 8 runs (98 to 106 atoms): 194 to 1,082 s each on 16 vCPUs (AMD EPYC, Intel Xeon).", "r²SCAN+rVV10 force constants by finite differences in the DFT code, 4 runs (2 to 5 atoms): 25 to 86 s each on 8 vCPUs (AMD EPYC, Intel Xeon).", "search for adsorbed complexes with the learned potential PET-MAD and D3(BJ), 2 runs (106 atoms): 737 to 1,262 s each on 16 vCPUs (AMD EPYC, Intel Xeon).", "single points of a molecule or a capped cluster in HSE06-D3(BJ), ωB97M-V, r²SCAN+rVV10, in a triple-zeta basis, in the DFT code, 12 runs (2 to 14 atoms): 3 to 17 s each on 8 vCPUs (AMD EPYC, Intel Xeon).", "CCSD(T) of a molecule or a capped cluster in a triple-zeta basis, with MP2 in a quadruple-zeta one, in the DFT code, 7 runs (9 to 14 atoms): 33 to 80 s each on 16 vCPUs (AMD EPYC, Intel Xeon).", "CCSD(T) of a molecule or a capped cluster in a triple-zeta basis, with MP2 in a quadruple-zeta one, in the DFT code, 5 runs (2 to 6 atoms): 4 to 11 s each on 8 vCPUs (AMD EPYC, Intel Xeon)."]}